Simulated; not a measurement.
{"formula": "Mn2P2O7", "space_group": "C2/m", "property": "quasiparticle band gap", "method": {"name": "G₀W₀ from r²SCAN, without phonons or spin–orbit coupling, but for the values that name the coupling", "program": "VASP 6.6.1", "known_error": "In our tests on 16 magnetic insulators of 3d metals, G₀W₀ from r²SCAN missed the measured gap, mostly an optical one, by 0.35 eV on average and by 1.1 at worst, and was usually too narrow."}, "notes": ["The d orbitals of Mn are filled as in the ground state, but neither r²SCAN nor G₀W₀ has a U.", "Whether the gap is direct is judged in the zone of the magnetic cell, which is twice as large as the crystal's primitive cell and folds its bands.", "Excitations within a partly filled d shell can absorb light far below this gap.", "VASP gives the quasiparticle levels, in the ground state's magnetic order, and our own scripts extrapolate them in k-points and basis and interpolate them between k-points.", "The remaining notes are on the crystal's structure and ground state.", "r²SCAN+U can choose the wrong magnetic order, or give one to a crystal that really has none."], "caution": "Some of these results are doubtful; see the notes after them.", "structure": {"cell": {"a": 6.646, "b": 8.598, "c": 4.55, "beta": 102.63}, "sites": [["Mn", "4g", 0, 0.3086, 0], ["P", "4i", 0.2167, 0, 0.4089], ["O", "2c", 0, 0, 0.5], ["O", "4i", 0.3733, 0, 0.7078], ["O", "8j", 0.226, 0.1472, 0.2257]], "relaxed_in": "r²SCAN+U (U = 1.7 eV on Mn)", "starting_structure": "a calculated one from the Materials Project"}, "values": {"band_gap_eV": 6.3, "gap_type": "indirect, but nearly direct", "least_direct_gap_eV": 6.32, "numerical_error_eV": 0.22, "band_gap_with_spin_orbit_eV": 6.3, "band_gap_in_r²SCAN_eV": 3.62, "quasiparticle_weight_at_valence_top": 0.79, "quasiparticle_weight_at_conduction_bottom": 0.83}, "ground_state": {"method": "r²SCAN+U", "program": "our DFT code", "energy_above_hull_meV_per_atom": 0, "band_gap_eV": 4.29, "magnetic_order": "antiferromagnetic"}, "notes_on_the_results": {"notes": ["Other k-points, in another valley or along a flat band, lie so near an edge in energy that whether the gap is direct is too close to tell.", "By their charge within the atoms' spheres, the states at the top are 66% Mn d and 24% O p, and those at the bottom 24% Mn d and 14% O s. At the bottom, most of the charge lies between the spheres. At the k-points that were calculated, the lowest empty level with 35% or more of its charge in d orbitals lies 0.99 eV above the bottom. It has 69% in them, with most on Mn. In r²SCAN that margin is 0.19 eV. In these runs r²SCAN's own gap is 3.62 eV. The electrons' permittivity ε∞, in the RPA on r²SCAN's orbitals, is 2.9 on the finest mesh. The quasiparticles' weights Z are 0.79 at the top and 0.83 at the bottom.", "Convergence: meshes of 8 and 12 k-points, with the screening and the empty bands cut off at 100 eV, put the two edge states 6.39 eV apart. Extrapolating the mesh changes that by −0.08 eV, and extrapolating the basis by −0.02 eV. These steps are numerical, and only their sum is G₀W₀'s gap. The basis's effect was found on a coarse mesh, in the chemical cell with parallel spins, with cutoffs of up to 400 eV, and carried to these states by a fit on their orbitals. The gap's numerical error is about ±0.22 eV, mostly from the basis.", "With spin–orbit coupling and the spins along c, the gap is 6.30 eV and the lowest empty d level lies 0.99 eV above the bottom. The shifts are those of like states in self-consistent r²SCAN+U, at the edges' k-points and others near them in energy. That run has a U of 4 eV, starts from the collinear filling of the d orbitals, and tries no other."]}, "run_times": {"this_property": ["Our DFT code, r²SCAN+U single point with band energies (22 atoms, 162 k-points, bands at 3 k-points, spin-polarised): 18 s on 16 vCPUs (Intel Xeon)."]}}